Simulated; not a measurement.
{"formula": "C11H16Cl2N2O2Zn", "space_group": "P-1", "property": "relaxed structure and formation energy", "method": {"name": "r²SCAN+rVV10", "program": "dft", "known_error": "On molecular and organic crystals with hydrogen in our tests, none with a Hubbard U, it put 14 formation energies 0.1 eV per atom below their measured enthalpies, and made volumes 5% too small, on average. Its competing phases and elements may have used any of our builds. Put on one zero, their energies agreed within 0.13 meV per atom in nine of ten, but about one magnetic run in fifty ended in another state."}, "notes": ["The hull is built from a list of measured and predicted phases of these elements, in the same method. Most of those were relaxed by a learned potential and then loosely by DFT, which in a few left the potential's cell as it was.", "The formation energy leaves out zero-point energy, which matters with so much hydrogen, and in our tests those of compounds rich in N–H bonds lay 0.06 to 0.19 eV per atom below their measured enthalpies.", "The cohesive energy is relative to free atoms, and not to free molecules.", "An organic compound can lie far above the hull and still keep, since its bonds change only over high barriers.", "The groups are judged by their atoms' distances, and leave out bonds to metals.", "A label such as N1 counts that element's sites, in the structure's order.", "The formation energy is relative to N₂ molecules, H₂ molecules, hcp Zn, graphite, O₂ molecules and Cl₂ molecules.", "Our list of phases has no other structure of this formula, so none was compared.", "In a crystal of molecules, the gap in r²SCAN+rVV10 was typically 35 to 45% narrower than by G₀W₀ in our tests."], "values": {"formation_energy_eV_per_atom": -0.332, "energy_above_hull_meV_per_atom": 166, "cohesive_energy_eV_per_atom": 4.5, "band_gap_eV": 2.74, "gap_is_direct": false, "least_direct_gap_eV": 2.76, "density_g_per_cm3": 1.78, "volume_Å3_per_atom": 9.46, "magnetic_order": "none", "covalent_groups_of_non_metals_per_formula_unit": {"C11H16N2O2": 1}, "dimensions_of_bonding": 0, "is_polar": false, "nearest_neighbours_Å": {"H–O": 0.97, "N–H": 1.03, "H–C": 1.08, "N–C": 1.29, "C–O": 1.31, "C–C": 1.38, "Zn–O": 1.96, "Zn–Cl": 2.23}, "neighbours": {"N1": "2 C at 1.29 and 1.45 Å (118° apart) and 1 Zn at 1.99 Å", "N2": "2 H at 1.03 and 1.05 Å (109° apart) and 2 C at 1.49 Å (C–N–C 111°)", "H1, H2, H4, H6, H7, H8, H10, H11, H12, H13, H14, H15 and H16": "1 C at 1.08 to 1.10 Å", "H3": "1 N at 1.03 Å, facing 1 O at 2.05 Å (N–H···O 146°)", "H5": "1 O at 0.97 Å, facing 1 Cl at 2.48 Å (O–H···Cl 136°)", "H9": "1 N at 1.05 Å, facing 1 O at 1.72 Å (N–H···O 157°)", "Zn": "1 O at 1.96 Å, 1 N at 1.99 Å (O–Zn–N 96°) and 2 Cl at 2.23 and 2.25 Å [ZnONCl₂ tetrahedron, angles 96 to 117°]", "C1, C2 and C6": "2 H at 1.09 to 1.10 Å (107 to 110° apart), 1 N at 1.45 to 1.49 Å and 1 C at 1.51 Å (N–C–C 111 to 112°)", "C3, C4, C8 and C11": "1 H at 1.08 to 1.09 Å and 2 C at 1.38 to 1.41 Å (C–C–C 118 to 122°)", "C5": "1 H at 1.10 Å, 1 N at 1.29 Å and 1 C at 1.43 Å (N–C–C 128°)", "C7": "2 H at 1.09 Å (108° apart), 1 O at 1.43 Å and 1 C at 1.51 Å (O–C–C 111°)", "C9": "1 O at 1.31 Å and 2 C at 1.41 and 1.43 Å", "C10": "3 C (1 at 1.41 and 2 at 1.43 Å)", "O1": "1 H at 0.97 Å and 1 C at 1.43 Å", "O2": "1 C at 1.31 Å and 1 Zn at 1.96 Å (C–O–Zn 125°)", "Cl1 and Cl2": "1 Zn at 2.23 to 2.25 Å"}, "lowest_mixture_of_other_formulas": [{"formula": "NH4Cl", "space_group": "P-43m", "share_of_atoms": 0.353, "formation_energy_eV_per_atom": -0.706, "structure_is_from": "the Materials Project"}, {"formula": "C", "share_of_atoms": 0.279}, {"formula": "CH4", "space_group": "I-43m", "share_of_atoms": 0.221, "formation_energy_eV_per_atom": -0.258, "structure_is_from": "the Materials Project"}, {"formula": "H2O", "space_group": "R-3", "share_of_atoms": 0.088, "formation_energy_eV_per_atom": -1.067, "structure_is_from": "the Materials Project"}, {"formula": "ZnO", "space_group": "P6_3mc", "share_of_atoms": 0.059, "formation_energy_eV_per_atom": -1.665, "structure_is_from": "the Materials Project"}], "energy_above_that_mixture_meV_per_atom": 166}, "structure": {"cell": {"a": 7.26, "b": 8.237, "c": 11.378, "alpha": 89.73, "beta": 93.17, "gamma": 108.71}, "sites": [["N", "2i", 0.1431, 0.3345, 0.3088], ["N", "2i", 0.1968, 0.7146, 0.8696], ["H", "2i", 0.0687, 0.8514, 0.6047], ["H", "2i", 0.031, 0.1247, 0.6038], ["H", "2i", 0.0631, 0.6358, 0.8943], ["H", "2i", 0.127, 0.6621, 0.634], ["H", "2i", 0.1036, 0.7033, 0.1467], ["H", "2i", 0.1089, 0.9257, 0.8202], ["H", "2i", 0.1194, 0.3787, 0.7305], ["H", "2i", 0.1422, 0.5277, 0.4206], ["H", "2i", 0.2712, 0.6395, 0.8321], ["H", "2i", 0.2558, 0.8979, 0.0055], ["H", "2i", 0.2862, 0.0582, 0.4884], ["H", "2i", 0.3233, 0.9161, 0.7573], ["H", "2i", 0.361, 0.5676, 0.0364], ["H", "2i", 0.4328, 0.7407, 0.139], ["H", "2i", 0.3753, 0.7537, 0.4867], ["H", "2i", 0.4641, 0.8662, 0.9461], ["Zn", "2i", 0.2832, 0.2325, 0.2004], ["C", "2i", 0.0607, 0.7521, 0.6703], ["C", "2i", 0.1763, 0.8405, 0.7796], ["C", "2i", 0.1816, 0.2075, 0.6095], ["C", "2i", 0.2301, 0.3513, 0.6813], ["C", "2i", 0.2301, 0.4763, 0.3651], ["C", "2i", 0.3181, 0.8022, 0.9751], ["C", "2i", 0.3226, 0.6754, 0.0704], ["C", "2i", 0.3231, 0.1681, 0.5474], ["C", "2i", 0.4231, 0.4639, 0.696], ["C", "2i", 0.4317, 0.5771, 0.3667], ["C", "2i", 0.5126, 0.2752, 0.5604], ["O", "2i", 0.1355, 0.6059, 0.117], ["O", "2i", 0.4595, 0.5981, 0.7654], ["Cl", "2i", 0.1944, 0.227, 0.0089], ["Cl", "2i", 0.2802, 0.9707, 0.2588]], "relaxed_in": "r²SCAN+rVV10", "before_relaxation": {"source": "a measured one from the Crystallography Open Database", "space_group": "P-1", "cell": {"a": 7.322, "b": 8.656, "c": 11.488, "alpha": 91.13, "beta": 95.18, "gamma": 108.67}, "sites": [["N", "2i", 0.1631, 0.3367, 0.3058], ["N", "2i", 0.1863, 0.7123, 0.8719], ["H", "2i", 0.0423, 0.8295, 0.6169], ["H", "2i", 0.0463, 0.1349, 0.614], ["H", "2i", 0.076, 0.653, 0.8884], ["H", "2i", 0.0946, 0.6708, 0.6436], ["H", "2i", 0.0963, 0.6979, 0.1401], ["H", "2i", 0.098, 0.9025, 0.8208], ["H", "2i", 0.1229, 0.3749, 0.7227], ["H", "2i", 0.1752, 0.513, 0.4081], ["H", "2i", 0.25, 0.653, 0.8402], ["H", "2i", 0.252, 0.875, 0.0113], ["H", "2i", 0.2779, 0.0715, 0.516], ["H", "2i", 0.2862, 0.9002, 0.7665], ["H", "2i", 0.3459, 0.5861, 0.0418], ["H", "2i", 0.4038, 0.7284, 0.1387], ["H", "2i", 0.4128, 0.7481, 0.47], ["H", "2i", 0.4364, 0.8506, 0.9648], ["Zn", "2i", 0.3051, 0.2338, 0.2023], ["C", "2i", 0.0389, 0.7486, 0.6747], ["C", "2i", 0.1601, 0.8322, 0.7857], ["C", "2i", 0.1722, 0.2075, 0.6192], ["C", "2i", 0.2188, 0.3517, 0.6849], ["C", "2i", 0.2502, 0.4735, 0.362], ["C", "2i", 0.3048, 0.7942, 0.9818], ["C", "2i", 0.308, 0.6742, 0.0743], ["C", "2i", 0.3099, 0.169, 0.5607], ["C", "2i", 0.4075, 0.4656, 0.6968], ["C", "2i", 0.4506, 0.5746, 0.3628], ["C", "2i", 0.4946, 0.2772, 0.5698], ["O", "2i", 0.1243, 0.6085, 0.117], ["O", "2i", 0.4413, 0.6012, 0.7616], ["Cl", "2i", 0.2041, 0.2252, 0.0114], ["Cl", "2i", 0.3039, 0.99, 0.2625]]}}, "measured": ["Measured at an unlisted temperature: a = 7.322 Å, b = 8.656 Å, c = 11.488 Å, α = 91.13°, β = 95.18° and γ = 108.67° (Acta Crystallographica E, 2003; COD 2201923). The relaxed volume is 6.2% smaller. In the measured cell, the relaxed fractional coordinates put every atom but H within 0.20 Å of its measured place, and every H within 0.37 Å. A measured place of H is often rough, above all where it was found with X-rays, which hardly see H and put it too near the atom that it is bonded to."], "notes_on_the_results": {"notes": ["DFT reaches this structure both by itself and after a learned potential has taken the relaxation's first steps. No distortion of lower symmetry was looked for, except any that an order of spins or orbitals brings, so the crystal may be unstable against one.", "Its volume ends 6% smaller than in the measured structure from which it began. The calculation leaves out thermal and zero-point expansion.", "The strongest bonds, judged by their lengths, form separate ZnC₁₁O₂N₂H₁₆Cl₂ groups, and the shortest contact between those is H–O at 1.72 Å. Between atoms other than H it is N–O at 2.72 Å.", "No moments survive from a start with parallel spins.", "The band gap is indirect, from the zone-boundary point k = (0.5, 0, −0.5) to the zone-boundary point k = (0, 0.5, −0.5). The least direct gap lies at the zone-boundary point k = (0, 0.5, −0.5). Here k is in the reciprocal axes of the conventional cell."]}, "run_times": {"relaxation_and_ground_state": ["The learned potential PET-MAD, first guess at the structure, which DFT may not use (68 atoms): 53 s on 4 vCPUs (AMD EPYC).", "r²SCAN+rVV10 single point, 2 runs (68 atoms, 18 k-points, spin-polarised): 12 to 17 s each on 16 vCPUs (AMD EPYC).", "r²SCAN+rVV10 relaxation, 4 runs (68 atoms): from 8 s (18 k-points, 2 steps) to 92 s (75 k-points, 2 steps) on 16 vCPUs, summing to 3.3 min.", "r²SCAN+rVV10 single point with band energies, 3 runs (68 atoms, 18 k-points): from 21 s (bands at 30 k-points) to 56 s (bands at 96 k-points) on 16 vCPUs (Intel Xeon), summing to 1.7 min.", "Together these used 92 vCPU-minutes."]}}